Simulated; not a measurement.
{"formula": "FePt3Ga", "space_group": "C2/c", "property": "plasma frequency and Fermi velocity", "method": {"name": "r²SCAN", "program": "The DFT code and BoltzTraP2 26.3.1", "known_error": "In our tests on 28 metals, its plasma frequencies missed the measured ones by 13% in the median and were mostly too high, most of all in the magnets Fe and FeSn, at 1.7 and 2.6 times the measured."}, "notes": ["BoltzTraP2 interpolated the bands from 1150 irreducible k-points. The sums over the Fermi surface are at 300 K, without spin–orbit coupling. The plasma frequency is Drude's, unscreened. All electrons are taken to have one mean free path λ, which isn't calculated. Correlations that make electrons heavier are left out.", "These are the figures of the magnetic order that is given, and can change much with that order.", "The remaining notes are on the crystal's structure and ground state.", "r²SCAN puts the magnetic metals Cr, Fe and Co too low in energy beside many of their compounds, so one that has been made can seem unstable, most of all where that element is among its competing phases.", "r²SCAN can give a metal moments that are too large, or that the real one lacks, and can choose the wrong order."], "values": {"plasma_frequency_eV": 4.81, "rms_fermi_velocity_1e5_m_per_s": 5.57, "resistivity_times_mean_free_path_1e-16_ohm_m2": 14.1, "lowest_plasma_frequency_eV": 4.27, "highest_plasma_frequency_eV": 5.46, "resistivity_times_mean_free_path_along_best_axis_1e-16_ohm_m2": 11.2, "resistivity_times_mean_free_path_along_worst_axis_1e-16_ohm_m2": 18.5, "spin_polarisation_of_current_percent": 61}, "structure": {"cell": {"a": 4.495, "b": 14.828, "c": 4.495, "beta": 102.98}, "sites": [["Fe", "4e", 0, 0.1465, 0.25], ["Pt", "4e", 0, 0.5615, 0.25], ["Pt", "4e", 0, 0.7508, 0.25], ["Pt", "4e", 0, 0.9414, 0.25], ["Ga", "4e", 0, 0.3518, 0.25]], "relaxed_in": "r²SCAN", "starting_structure": "a calculated one from the Alexandria database"}, "ground_state": {"method": "r²SCAN", "program": "dft", "energy_above_hull_meV_per_atom": 38, "magnetic_order": "ferromagnetic"}, "notes_on_the_results": {"notes": ["The plasma frequency is 5.46 eV at 4° from [10−1], 4.63 at 4° from [101] and 4.27 along b, with a root mean square of 4.81.", "The resistivity times λ is 11.2 × 10⁻¹⁶ Ω m² along [10−1], 14.5 along [101] and 18.5 along b, with a harmonic mean of 14.1.", "The mean plasma frequency is 4.32 eV for the majority spin and 2.12 eV for the minority spin, which add in squares. In these sums the two spins have 0.15 and 0.26 states per eV and atom, with root-mean-square velocities of 8.25 and 3.08 × 10⁵ m/s. With one relaxation time, the current's spin polarisation is 61%, in favour of the majority spin."]}, "run_times": {"this_property": ["r²SCAN single point with band energies, 7 runs (10 atoms, 675 k-points, spin-polarised): from 34 s (bands at 383 k-points) to 51 s (bands at 453 k-points) on 16 vCPUs (AMD EPYC), summing to 5.0 min.", "BoltzTraP2, band interpolation and Boltzmann transport, 3 runs (10 atoms, 12 bands): from 18 s (204 irreducible k-points) to 25 s (1,150 irreducible k-points) on 4 vCPUs (AMD EPYC), summing to 61 s.", "Together these used 85 vCPU-minutes."]}}